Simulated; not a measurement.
{"formula": "Cu2ZnSiTe2S2", "space_group": "C2", "property": "self-trapping of a carrier as a small polaron", "of": {"carrier": "electron"}, "method": {"name": "r²SCAN supercell at one k-point, searched from several distortions in PBEsol, with the carrier's self-interaction avoided by taking its energy from an orbital of the distorted, neutral cell and its forces from a run with a twentieth of it, and corrected for the cell's size", "program": "VASP 6.6.1, with our DFT code for the permittivities, and pydefect 0.10.1 for the correction", "known_error": "In 34 cases in oxides and halides, of which only three were free holes, it agreed with measurement on whether a carrier traps itself."}, "notes": ["A starting distortion around a single atom was calculated for Si, and for no other element.", "Only a few of the crystal's bonds and sites were distorted, so a trap elsewhere isn't ruled out.", "The values leave out spin–orbit coupling.", "The remaining notes are on the crystal's structure and ground state.", "r²SCAN puts Cu's and Ag's filled d levels too high, so such a compound's gap is typically 0.6 to 1.1 eV too narrow, and can close."], "values": {"trapping_energy_eV": 0.0}, "structure": {"cell": {"a": 12.405, "b": 5.602, "c": 5.575, "beta": 115.35}, "sites": [["Cu", "4c", 0.2496, 0, 0.3062], ["Zn", "2a", 0, 0.4745, 0], ["Si", "2b", 0, 0.0402, 0.5], ["Te", "4c", 0.1335, 0.7689, 0.871], ["S", "4c", 0.1192, 0.245, 0.383]], "relaxed_in": "r²SCAN", "starting_structure": "a calculated one from the Open Quantum Materials Database"}, "ground_state": {"method": "r²SCAN", "program": "our DFT code", "energy_above_hull_meV_per_atom": 54, "magnetic_order": "none"}, "notes_on_the_results": {"notes": ["The supercell has 48 atoms, and its images lie 10.5 Å apart. In that cell, at one mean-value k-point, away from Γ, VASP relaxed one starting distortion with PBEsol, in which it never bound the electron, and then that one with r²SCAN. In r²SCAN, at that k-point, the undistorted cell's lowest empty orbital is 27% on S, 24% on Te, 19% on Zn, 19% on Si and 11% on Cu, counting only what lies within spheres about the atoms, which would miss much of it if it is s-like.", "No self-trapped electron was found. Held on and around one Si (one with 2 S and 2 Te neighbours), it costs 0.42 eV more than a free electron at the conduction-band bottom, and is on the verge of spreading out. So the trapping energy is given as 0. A large polaron, wider than the cell, isn't ruled out."]}, "run_times": {"this_property": ["Our DFT code, r²SCAN single point (8 atoms, 48 k-points): 9 s on 4 vCPUs (Intel Xeon 6975P-C).", "Our DFT code, r²SCAN DFPT Γ-point phonons, permittivity and Born charges with their ground state (8 atoms, 128 k-points, further k-points of its own for the field's response): 2.9 min on 4 vCPUs (AMD EPYC 9R45).", "pydefect, finite-size charge corrections, 2 runs: 3 s each on 4 vCPUs."]}}